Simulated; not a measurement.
{"material": "amorphous Si₈₇Sr₁₃ oxynitride with 67% N", "nominal_atomic_percent": {"N": 39.09, "O": 19.25, "Si": 36.24, "Sr": 5.41}, "how_its_cells_were_made": "The learned potential PET-MAD-S 1.6 cooled 6 melts of about 102 atoms (starting temperature 3600 to 4400 K) at 79 to 97 K/ps, with its pressure corrected to DFT's, to 45% of their starting temperature, and then to 300 K in a few ps. VASP, in r²SCAN+rVV10 without spin, then relaxed each glass's atoms and volume at 0 K. Springs kept the hot anions from pairing. So fast a quench leaves more disorder than a real glass has, and the composition may really crystallise or unmix.", "cell": "Number 6 of 6. One cell's values scatter about the glass's.", "atoms_in_the_cell": {"N": 38, "O": 20, "Si": 36, "Sr": 5}, "structure": {"method": "A learned potential's quench, last relaxed in r²SCAN+rVV10 by our DFT code.", "cubic_cell_side_angstrom": 10.734, "positions_angstrom": {"N": [[7.54, 7.2, 6.87], [9.75, 0.29, 4.31], [3.3, 1.38, 1.9], [4.43, 10.52, 3.98], [6.95, 0.18, 10.22], [6.29, 9.93, 7.85], [9.53, 8.08, 5.02], [9.48, 6.9, 2.23], [8.89, 6.01, 8.95], [8.74, 8.64, 10.66], [9.81, 0.27, 9.54], [10.6, 4.54, 3.32], [8.45, 0.53, 1.34], [10.28, 3.15, 9.31], [6.37, 7.43, 9.31], [5.59, 4.96, 0.14], [5.76, 1.21, 5.91], [5.7, 2.03, 8.58], [4.64, 8.08, 6.99], [1.08, 9.08, 8.28], [7.69, 3.67, 9.9], [2.37, 3.24, 3.83], [5.22, 2.63, 3.69], [9.02, 8.83, 7.96], [3.61, 6.4, 0.03], [10.42, 0.64, 7.2], [7.09, 7.11, 3.56], [1.27, 5.61, 1.54], [9.05, 9.21, 2.76], [8.18, 3.21, 4.59], [7.5, 9.7, 5.43], [7.11, 4.22, 2.27], [9.08, 5.08, 5.94], [7.07, 1.09, 3.25], [0.89, 2.91, 1.38], [3.42, 4.06, 1.73], [0.08, 2.81, 5.45], [3.07, 9.27, 1.83]], "O": [[2.44, 6.81, 7.81], [6.1, 2.32, 0.87], [1.46, 0.81, 5.14], [1.0, 9.04, 3.68], [1.91, 4.29, 9.97], [4.19, 0.08, 9.35], [0.86, 0.18, 1.86], [10.67, 6.69, 7.22], [5.02, 6.01, 2.62], [5.45, 10.54, 1.49], [1.67, 1.57, 10.3], [0.99, 6.79, 9.8], [6.33, 4.97, 4.79], [2.7, 2.48, 6.55], [4.63, 5.6, 8.25], [0.51, 8.59, 1.1], [6.9, 4.02, 7.17], [3.78, 5.88, 5.67], [9.63, 4.84, 0.58], [8.34, 2.05, 7.85]], "Si": [[5.55, 0.98, 4.27], [1.69, 1.42, 1.29], [8.25, 7.68, 9.26], [4.03, 10.55, 2.33], [9.1, 6.22, 7.22], [6.7, 0.77, 1.1], [9.17, 4.51, 9.8], [9.65, 8.32, 1.32], [9.76, 1.65, 8.5], [7.08, 2.91, 8.43], [1.01, 7.39, 8.22], [10.36, 9.93, 8.25], [1.77, 2.48, 5.24], [6.14, 8.14, 7.71], [1.94, 5.8, 10.69], [6.98, 2.86, 3.39], [6.64, 10.67, 6.41], [0.88, 3.06, 10.39], [3.74, 2.82, 2.83], [10.22, 9.37, 4.13], [8.55, 10.44, 10.53], [5.76, 0.37, 9.02], [10.59, 1.11, 5.56], [8.62, 7.61, 3.56], [8.56, 0.19, 3.02], [6.51, 5.61, 3.23], [9.8, 3.96, 4.72], [7.57, 4.36, 5.71], [3.85, 6.59, 7.07], [5.19, 6.16, 9.69], [8.41, 8.57, 6.28], [6.76, 3.82, 0.6], [10.33, 5.5, 1.93], [4.33, 5.38, 1.27], [1.47, 9.41, 2.15], [1.52, 4.11, 2.51]], "Sr": [[3.26, 10.73, 6.77], [3.94, 2.58, 10.15], [4.63, 3.66, 6.21], [3.01, 8.91, 10.08], [4.77, 7.94, 4.34]]}}, "density": {"method": "The volume that VASP's r²SCAN+rVV10 gave after the learned potential's quench.", "known_error": "It was 4% from the measured density (root mean square) in 45 oxide glasses and dense films.", "g_per_cm3": 3.09}, "thermal_conductivity": {"method": "Calculated by the harmonic theory of Allen and Feldman, in r²SCAN+rVV10 without spin, by our plane-wave PAW DFT code. That relaxed the cell's atoms again at its volume, to 0.003 eV/Å, and found its force constants by perturbation theory, at 500 eV and Γ. They were interpolated to 4×4×4 wavevectors, with the long-ranged forces of the Born charges. A mode's diffusivity sums its couplings to the others by the heat flux, and we gave that sum's delta function a Gaussian's standard deviation of 1.7 meV, which is four spacings of the lower half of the modes. The modes have Bose–Einstein statistics, and the structure is frozen at every temperature. Anharmonicity, the long free paths of sound waves, any electrons' heat and a film's interfaces are left out.", "known_error": "It usually reads low, and it failed its check on films. For about 55 bulk oxide glasses at room temperature, it gave a median 0.8 of the measured value, and 0.65 to 1.1 for eight in ten. About a quarter of those were measured as diffusivities, which we multiplied by our own heat capacities. For 19 oxide and nitride films the median was 0.8 too, but that range was 0.5 to 1.6, and it predicted the changes between one laboratory's films no better than assuming none. In–Zn and In–Ga–Zn oxides read 0.45 to 0.75, and no oxide of Hf or Zr could be checked. Other temperatures are nearly unchecked, and the cold values can be much lower still, as Si₃N₄'s was at 100 K.", "at_300_k_w_per_m_k": 0.987, "along_x_y_and_z_at_300_k_w_per_m_k": [0.995, 0.976, 0.991], "by_temperature_w_per_m_k": {"100 K": 0.392, "150 K": 0.606, "200 K": 0.769, "250 K": 0.893, "300 K": 0.987, "400 K": 1.12, "500 K": 1.2, "600 K": 1.25}}, "dielectric_response": {"method": "Perturbation theory in r²SCAN+rVV10 by our DFT code, on a shifted 2×2×2 mesh, with the ions' part from the harmonic modes at Γ. One soft mode can dominate that part in a cell.", "known_error": "These weren't themselves checked against measurements. In 356 oxide cells both constants were a median 2% above those of a method in VASP, whose static constant erred by about 25% against measured oxides. That one was 1.6 to 1.8 times too high for five of nine films with much La or Zr, and only 0.4 to 0.6 of the four highest measured constants, those of Nb₂O₅, SrTa₂O₆, LaLuO₃ and a bismuth borate.", "electronic_dielectric_constant": 3.44, "static_dielectric_constant": 8.24, "mean_born_charges_e": {"N": -2.29, "O": -1.94, "Si": 3.15, "Sr": 2.51}}, "run_times": ["r²SCAN+rVV10 relaxation, perturbation theory with a field and Allen–Feldman sums in our DFT code (99 atoms): 465 s on 16 vCPUs (AMD EPYC)."]}